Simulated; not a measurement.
{"fragment": "CH2OH", "formula": "CH3O", "covered_by": "cymene*, 1 in the cell, or 0.6 a nm²", "abbreviations": {"cymene": "p-cymene, C10H14"}, "face": "Ru(10-15)", "about": "Part of a network of reactions for the thermal atomic layer deposition of Ru on itself. The slab was cut from the crystal at rev-vdW-DF2's lattice (a = 2.711, c = 4.276 Å), and is 7.2 Å thick, with its lowest 50% of atoms held. It has narrow (0001) terraces, between steps of both close-packed sorts. In rev-vdW-DF2's tests of this slab with Cl, CO and an adatom, a finer k-mesh than the energies' moved an energy of adsorption by up to 0.01 eV (0.6%), a wider cell (where the site was the same) by 0.01 eV (0.6%), and more held layers by 0.13 eV (7.0%), where the percentages are of those energies' mean size.", "method": "Plane-wave PAW DFT in our DFT code. rev-vdW-DF2 made the structures and vibrations, from starts that learned potentials proposed, and r²SCAN+rVV10, optB88-vdW and RPBE are single points on those structures. optB88-vdW is close kin to rev-vdW-DF2, so their agreement shows little. RPBE has no dispersion, so it binds large fragments too weakly, to the slab and to each other. A star marks what is adsorbed. Energies are electronic, with no zero-point energy unless they say so. PET-MAD ran with D3 dispersion. The slab is Ru100, with its lowest 50 atoms held, in a cell of 1.69 nm² by 25 Å, with a dipole correction. Its k-mesh is 2×2 shifted for structures and 2×2 shifted for energies, which are extrapolated from a Gaussian smearing of 0.2 eV. Each energy had a search for lower electronic states. rev-vdW-DF2's also tested for a magnet, and the other methods have spin only where it found one. In a bond or a structure the slab's atoms are marked (s) and the layer's (l), and z is from the slab's highest atom under the layer alone. Atoms count as bonded within 1.22 times the sum of their covalent radii plus 0.1 Å, and hollows of different stacking aren't told apart. Wavenumbers are with the slab held still, so by the reduced mass the stretch of a bond to one of its atoms is too low, by up to about half where that atom is much the lighter. The layer is held still too, so the stretch of a heavy atom's bond to one of its light atoms can be several times too low. The layer's copies are spectators, and whatever the equation names is added to them. Every structure has that same count, which stay whole on the slab but are arranged anew, and its energy is taken against the layer alone, as its own search arranged it, which needn't be the lowest way. What is added can squeeze the spectators into the rest of a small cell, which can cost more than on a wide face at this coverage. Only a metal atom that is added, bare or in a complex, may bond to spectators, and not if one of its ligands is their like. Any other bond to one counts as another species, and so as another step. Whether such a layer would form, or last at a process's temperature, isn't tested here.", "the_layer_alone_in_rev-vdW-DF2": {"copies_by_their_bonds": {"C to 1 Ru (×5); H to 1 Ru": 1}}, "known_errors": ["Against 9 binding energies of H, O and small molecules on Ru, Rh and Ir, derived from measurements, the mean absolute error was 0.33 eV (29% of the mean size) in rev-vdW-DF2, 0.49 (43%) in r²SCAN+rVV10, 0.33 (29%) in optB88-vdW and 0.29 (25%) in RPBE. In rev-vdW-DF2, all of them were too strong. RPBE's error is mostly that of NH₃ and two alkanes, which it binds too weakly or not at all. In rev-vdW-DF2, 7 differences between them of over 0.2 eV (0.61 on average) were 25% off, and 100% had the right sign. So rev-vdW-DF2 missed our pass mark (0.2 eV and 25%, with differences under 50% off and 85% right in sign). Trends between faces are barely tested. No measured case had a halogen, a precursor or a large ligand, or was on Mo or a compound.", "That check is of clean faces. Among spectators only two values were checked, water's binding among O on Ru and CO's barrier to burning among O on Rh (with 0.44 of a layer, against the measured 0.5), and the mean absolute error was 0.18 eV (20% of the mean size) in rev-vdW-DF2, 0.33 (37%) in r²SCAN+rVV10, 0.18 (21%) in optB88-vdW and 0.27 (30%) in RPBE. These are too few for a pass.", "A lower arrangement may exist. A fragment that is no step's reactant has seldom had such a start.", "Of 161 random states and tops on covered faces, a search twice as long from another seed found one lower by over 0.1 eV for 29 (18%), by 1.12 eV at most, and only a higher one for 25. It found one for 1 of the 2 that had none.", "In 14 random cases with no spin in the narrower cells, VASP's r²SCAN+rVV10 gave the saddles' heights over their two ends within 0.008 eV of this program's on average (1.0% of their mean size), and 0.04 eV at worst."], "search": "The learned potential PET-MAD relaxed 66 starts, and then 32 changes to the lowest. Some were set aside, as it bonded to a spectator (2 starts). Another learned potential relaxed the lowest again. DFT relaxed 4 of the proposed structures.", "reaction": "CH4(g) + H2O(g) → CH2OH* + 1.5 H2(g)", "its_energy_eV": {"covered": {"rev-vdW-DF2": 0.35, "r²SCAN+rVV10": 0.32, "optB88-vdW": 0.33, "RPBE": 1.26, "range": "0.94 eV, 166% of their mean size (0.03 eV without RPBE)", "signs": "agree"}, "clean": {"rev-vdW-DF2": 0.36, "r²SCAN+rVV10": 0.32, "optB88-vdW": 0.35, "RPBE": 1.15}}, "rise_from_the_clean_face_eV": {"rev-vdW-DF2": 0.0, "r²SCAN+rVV10": 0.01, "optB88-vdW": -0.02, "RPBE": 0.11, "range": "0.13 eV, of values near zero (0.03 eV without RPBE)", "signs": "too near zero to tell"}, "in_rev-vdW-DF2": {"bonded": "C to 1 Ru; O to 1 Ru", "bonded_on_the_clean_face": "C to 1 Ru; O to 1 Ru", "bonds_to_the_slab_Å": {"C1–Ru(s)": [2.1], "O4–Ru(s)": [2.22]}, "own_bonds_Å": {"C1–H2": 1.1, "C1–H3": 1.1, "C1–O4": 1.47, "O4–H5": 0.99}, "bader_charge_e": -0.26, "bader_charges_e": {"C1": 0.18, "H2": 0.03, "H3": 0.03, "O4": -1.04, "H5": 0.55}, "work_function_eV": {"the_layer_alone": 4.07, "with_it": 4.04}, "wavenumbers_cm-1": "98 147 172 308 464 557 631 815 1065 1114 1284 1378 2925 3001 3267", "to_the_nearest_spectators_Å": ["O4–H(l) 2.68"], "structure_Å": "C1 0.00 0.00 1.64; H2 0.54 0.47 2.48; H3 -1.09 0.03 1.81; O4 0.44 -1.41 1.63; H5 -0.28 -1.93 1.19; Ru(s) 0.59 0.97 -0.12; Ru(s) 1.80 -1.37 -0.12; H(l) 1.66 -3.69 2.30"}, "notes": ["Some of the clean face's values are from a cell of another width."], "run_times": ["a search for a fragment's layers with the learned potential PET-MAD (220 atoms): 4,286 s on 16 vCPUs (AMD EPYC).", "anneals by molecular dynamics, and relaxations with a learned potential, and not DFT (124 atoms): 98 s on one shared H100.", "relaxations with a learned potential, and not DFT, 2 runs (124 to 129 atoms): 1 to 2 s each on one shared H100.", "rev-vdW-DF2 relaxation of a slab in our DFT code, 10 runs (124 to 129 atoms): 366 to 1,929 s each on 16 vCPUs (AMD EPYC, Intel Xeon).", "rev-vdW-DF2 single point on a slab in our DFT code, with a search for lower electronic states, 3 runs (124 to 129 atoms): 75 to 1,983 s each on 16 vCPUs (AMD EPYC, Intel Xeon).", "a search for a fragment's poses with the learned potential PET-MAD (105 atoms): 247 s on 16 vCPUs (AMD EPYC).", "a search for a fragment's poses among spectators with the learned potential PET-MAD (129 atoms): 467 s on 16 vCPUs (Intel Xeon).", "r²SCAN+rVV10 single point on a slab in our DFT code, with a search for lower electronic states, 2 runs (124 to 129 atoms): 368 to 429 s each on 16 vCPUs (AMD EPYC, Intel Xeon).", "optB88-vdW single point on a slab in our DFT code, with a search for lower electronic states, 2 runs (124 to 129 atoms): 65 to 86 s each on 16 vCPUs (AMD EPYC).", "RPBE single point on a slab in our DFT code, with a search for lower electronic states, 2 runs (124 to 129 atoms): 126 to 129 s each on 16 vCPUs (Intel Xeon).", "rev-vdW-DF2 force constants of an adsorbate by finite differences in our DFT code (129 atoms): 1,101 s on 16 vCPUs (AMD EPYC)."]}